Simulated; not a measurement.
{"material": "amorphous SiO₂/largely crystalline HfO₂ with an oxide layer of 50% Mg and 50% Po, at 10.9×10¹⁴ cations/cm²", "family": "thinner and thicker dipole layers between amorphous silica and largely crystalline hafnia", "design": {"dopant": "Mg", "codopant": "Po", "share": 50, "cations": 12}, "added_cations_1e14_per_cm2": {"Mg": 5.44, "Po": 5.44}, "method": "Learned potentials made this structure. NEP89 quenched the two films, and PET-MAD relaxed them, and then, with every mass set to 25 u, melted the middle of the stack at 5000 K, held it at 3200 K for 4.5 ps, cooled it to 1400 K in 9 ps and then to 100 K, and relaxed it. r²SCAN at 500 eV (PAW, Γ point, dipole correction) then relaxed it for up to 12 steps, towards 0.12 eV/Å. Atoms tagged 0 stayed where the potentials put them, and those tagged 2 moved as one body. The undoped stacks' and crystalline oxides' values were calculated beforehand in the DFT code, with the same PAW files. A threshold shift is the vacuum step of a blank, which is the same stack with a layer of HfO₂, less this stack's. The blank's layer has as many cations as this one. What HSE06 adds to the blank is taken from a blank with eight. No cell was tested for whether bonds still join the silica to the hafnia.", "check_against_measurements": "At this dose the method failed its check. With La, Al and Y, mean shifts from the blank were 0.37 V off, where predicting no shift gives 0.29, though the three came out in the measured order. From the stack with no layer, which wasn't the check's zero, they were 0.20 V off. The measured values were interpolated or scaled from other doses, and the other elements and quantities are unchecked at this one. Measured with Mg alone, in other stacks: −0.2 V (Ritzenthaler et al., ICICDT 2015) and −0.5 V (Sato et al., VLSI Symposium 2008), both at unknown doses. No measured shift was compared for Po.", "limits": "There is no silicon channel, gate metal or fixed charge, and the layer was put at the interface by hand. The potentials have no explicit long-range electrostatics. PET-MAD's energies favour large dipoles more than r²SCAN's do, so it probably exaggerates differences between layers. The slab's free faces can set its gap. The melt's height is fixed by an assumed volume for each oxide, which the added thickness mostly repeats.", "note": "This is one small glass. Its step scatters from glass to glass by 0.6 to 1.2 V, depending on the layer, so only the mean of many is a prediction. A state's shares are as the DFT code divides it among the atoms, and another division would give other shares.", "zero_of_the_shifts": "The blank only adds HfO₂ to HfO₂, which should shift nothing, yet its vacuum step lies 0.41 ± 0.05 V from that of the stack with no layer, for an unknown cause. So the zero of these shifts is unsure by about that much, and those from the blank were mostly more negative than the measured ones.", "threshold_shift_of_all_cells_V": {"mean": -0.661, "standard_error": 0.072, "cells": 127, "mean_from_the_stack_with_no_layer": -0.252}, "r2SCAN": {"vacuum_step_hafnia_less_silica_eV": -1.314, "slab_gap_eV": 3.067, "highest_filled_state_shares": {"Si": 0.01, "O": 0.84, "Hf": 0.0, "Mg": 0.01, "Po": 0.13}, "lowest_empty_state_shares": {"Si": 0.0, "O": 0.5, "Hf": 0.05, "Mg": 0.02, "Po": 0.42}, "threshold_shift_V": -0.35, "largest_force_left_eV_per_angstrom": 0.573, "dopants": {"Mg": {"effective_coordination_number": 5.06, "oxygen_bond_angstrom": 2.072, "share_of_its_oxygens_on_Si": 0.08, "share_of_its_oxygens_on_Hf": 0.77}, "Po": {"effective_coordination_number": 3.68, "oxygen_bond_angstrom": 2.101, "share_of_its_oxygens_on_Si": 0.29, "share_of_its_oxygens_on_Hf": 0.43}}, "Si_O_Si_bridges": 44, "oxygens_on_one_Si": 8, "O_O_bonds": 0}, "structure_from_the_learned_potentials": {"cell_angstrom": [10.5, 10.5, 30.0], "elements": "Si O O Si O O O O O O O O O O Si O O O O Si O Si O Si O O O Si O O Si O Si Si O O O O O Si O O Si Si Si Si Si O O O O O O Si Si O O O Si Si Si Si O O O O O O Si Si O O O O O Hf O O Hf Hf O O O Hf Hf O Hf O Hf O O Hf O O O O O O O O O O Hf Hf O Hf O Hf Hf Hf O O Hf O O O O O O O O Hf O O O O O O Hf O O Hf O Hf Hf O Hf O Hf Hf Hf O O O O O Mg O O Mg O Po Mg Mg O O Po O O O O Mg O O Po O O Po Mg O Po Po O O", "tags": "011000001100101101111111010100100110011011101011111001101100001100000110122221121212221222111222221221211121111121112211121121211222111122212122111111111111111111111111111111", "positions_angstrom": [[5.218, 5.362, 8.083], [0.292, 6.546, 10.832], [7.779, 3.727, 9.134], [4.324, 3.213, 6.194], [1.137, 1.319, 6.01], [6.629, 0.207, 6.213], [0.399, 10.289, 8.164], [4.559, 6.758, 7.524], [1.978, 4.353, 10.084], [8.143, 5.169, 15.354], [2.836, 3.386, 5.553], [2.194, 7.564, 6.74], [1.056, 9.2, 10.108], [7.838, 1.337, 8.33], [2.174, 2.83, 9.476], [8.386, 6.211, 9.931], [4.456, 1.588, 6.323], [9.146, 8.62, 9.952], [7.11, 4.964, 12.031], [8.887, 1.541, 12.45], [5.542, 5.479, 9.635], [4.397, 9.815, 9.515], [3.694, 2.507, 9.919], [4.783, 2.532, 11.137], [0.028, 6.51, 5.592], [1.438, 10.433, 12.258], [10.154, 7.907, 7.745], [9.29, 7.241, 10.824], [5.563, 3.87, 5.318], [4.366, 4.037, 7.617], [0.972, 3.248, 13.375], [4.326, 9.26, 6.372], [7.028, 4.199, 6.02], [8.888, 4.878, 9.118], [8.911, 7.687, 12.35], [3.38, 8.829, 8.736], [7.637, 2.713, 6.228], [5.462, 9.03, 10.444], [4.741, 1.542, 12.428], [1.472, 2.885, 6.289], [5.29, 6.769, 11.84], [6.71, 8.968, 12.722], [5.406, 8.404, 11.94], [0.607, 7.782, 6.422], [0.689, 4.944, 10.87], [0.201, 0.11, 6.543], [8.298, 9.046, 13.057], [4.749, 4.098, 11.669], [10.22, 2.287, 13.017], [8.687, 1.782, 10.838], [4.09, 8.787, 12.794], [1.792, 2.91, 7.88], [9.182, 0.542, 6.232], [5.742, 5.311, 11.225], [7.627, 2.211, 9.696], [9.522, 5.233, 7.642], [6.153, 2.152, 10.339], [1.311, 1.566, 10.102], [10.381, 8.952, 8.978], [7.81, 1.194, 6.728], [5.103, 0.162, 6.765], [3.623, 8.076, 7.311], [10.013, 4.207, 10.06], [9.022, 10.389, 12.569], [5.194, 0.178, 8.372], [0.514, 9.245, 5.708], [6.644, 5.122, 7.315], [0.252, 3.848, 5.816], [9.777, 5.136, 6.054], [1.731, 0.076, 10.661], [0.836, 4.573, 12.423], [8.309, 4.967, 5.332], [5.326, 9.522, 19.141], [5.316, 8.527, 22.857], [5.317, 5.808, 22.672], [1.819, 7.063, 24.254], [1.818, 5.809, 22.672], [8.826, 4.674, 19.015], [8.797, 6.098, 20.484], [5.314, 1.807, 24.246], [10.376, 8.63, 16.85], [3.564, 0.514, 24.61], [3.487, 9.885, 21.004], [7.065, 9.645, 23.143], [0.066, 4.4, 23.16], [1.813, 3.282, 22.864], [3.301, 8.766, 19.27], [7.062, 2.954, 24.68], [8.813, 1.807, 24.248], [8.816, 3.286, 22.867], [5.076, 1.515, 18.425], [7.203, 3.384, 19.22], [3.165, 3.346, 17.119], [7.065, 8.209, 24.676], [1.809, 0.559, 22.659], [8.82, 5.814, 22.679], [8.812, 0.56, 22.66], [1.818, 8.529, 22.856], [6.9, 7.079, 20.312], [0.064, 2.954, 24.682], [5.314, 0.556, 22.658], [5.29, 4.433, 19.094], [3.566, 4.397, 23.153], [1.729, 0.779, 20.624], [10.494, 7.18, 20.679], [5.365, 5.863, 20.608], [3.567, 8.211, 24.675], [1.717, 6.148, 20.422], [0.034, 3.329, 19.405], [1.561, 4.713, 16.594], [8.84, 7.368, 18.729], [1.745, 7.527, 18.806], [5.317, 7.061, 24.255], [0.268, 3.04, 17.237], [7.121, 9.907, 21.024], [7.709, 2.013, 13.378], [7.062, 0.513, 24.615], [3.569, 5.766, 24.627], [1.754, 10.101, 18.992], [5.546, 3.479, 14.816], [3.728, 1.906, 20.713], [3.567, 9.646, 23.139], [7.112, 4.639, 21.025], [0.031, 1.949, 20.898], [7.067, 5.766, 24.633], [7.029, 9.148, 17.168], [8.817, 8.532, 22.865], [0.054, 9.943, 21.012], [8.826, 0.714, 20.512], [5.316, 3.281, 22.861], [0.074, 5.767, 24.636], [1.812, 1.807, 24.247], [8.862, 10.048, 18.878], [3.501, 3.399, 19.391], [5.345, 0.613, 20.508], [1.797, 2.258, 19.204], [0.068, 9.648, 23.141], [0.061, 0.512, 24.616], [8.819, 7.064, 24.261], [5.185, 10.33, 17.196], [7.066, 4.4, 23.158], [0.097, 4.689, 20.967], [3.564, 2.955, 24.676], [0.071, 8.21, 24.675], [1.108, 3.902, 14.86], [4.943, 6.805, 14.858], [7.299, 8.763, 19.303], [10.234, 5.575, 16.888], [7.112, 3.249, 17.26], [5.26, 2.811, 16.656], [2.369, 8.824, 14.794], [8.972, 7.134, 16.7], [0.012, 8.749, 19.243], [1.875, 8.19, 16.653], [3.995, 1.092, 15.996], [2.345, 6.396, 15.935], [2.046, 1.431, 16.894], [8.89, 2.187, 19.053], [8.446, 8.981, 14.714], [3.351, 0.038, 10.492], [2.347, 2.459, 13.051], [5.985, 1.739, 13.957], [1.801, 4.77, 18.895], [1.29, 0.937, 15.073], [2.826, 0.501, 13.615], [6.906, 1.875, 20.538], [3.623, 9.084, 17.276], [6.472, 5.178, 14.202], [8.911, 3.9, 16.696], [6.497, 0.685, 15.735], [3.175, 7.165, 13.992], [8.377, 10.411, 16.306], [3.739, 7.082, 20.354], [3.466, 4.64, 21.0]]}, "structure_after_r2SCAN": {"cell_angstrom": [10.5, 10.5, 30.0], "elements": "Si O O Si O O O O O O O O O O Si O O O O Si O Si O Si O O O Si O O Si O Si Si O O O O O Si O O Si Si Si Si Si O O O O O O Si Si O O O Si Si Si Si O O O O O O Si Si O O O O O Hf O O Hf Hf O O O Hf Hf O Hf O Hf O O Hf O O O O O O O O O O Hf Hf O Hf O Hf Hf Hf O O Hf O O O O O O O O Hf O O O O O O Hf O O Hf O Hf Hf O Hf O Hf Hf Hf O O O O O Mg O O Mg O Po Mg Mg O O Po O O O O Mg O O Po O O Po Mg O Po Po O O", "tags": "011000001100101101111111010100100110011011101011111001101100001100000110122221121212221222111222221221211121111121112211121121211222111122212122111111111111111111111111111111", "positions_angstrom": [[5.218, 5.362, 8.083], [0.258, 6.566, 10.808], [7.754, 3.736, 9.115], [4.324, 3.213, 6.194], [1.137, 1.319, 6.01], [6.629, 0.207, 6.213], [0.399, 10.289, 8.164], [4.559, 6.758, 7.524], [1.933, 4.372, 10.056], [7.802, 5.265, 15.344], [2.836, 3.386, 5.553], [2.194, 7.564, 6.74], [1.063, 9.179, 10.092], [7.838, 1.337, 8.33], [2.127, 2.841, 9.468], [8.353, 6.216, 9.907], [4.456, 1.588, 6.323], [9.131, 8.636, 9.939], [7.025, 4.955, 12.066], [8.866, 1.487, 12.441], [5.538, 5.483, 9.629], [4.382, 9.827, 9.505], [3.639, 2.513, 9.9], [4.727, 2.542, 11.103], [0.028, 6.51, 5.592], [1.371, 10.445, 12.207], [10.154, 7.907, 7.745], [9.25, 7.248, 10.797], [5.563, 3.87, 5.318], [4.366, 4.037, 7.617], [0.933, 3.239, 13.295], [4.326, 9.26, 6.372], [7.028, 4.199, 6.02], [8.865, 4.883, 9.102], [8.837, 7.668, 12.32], [3.38, 8.829, 8.736], [7.637, 2.713, 6.228], [5.426, 9.027, 10.435], [4.726, 1.541, 12.378], [1.472, 2.885, 6.289], [5.208, 6.759, 11.83], [6.632, 8.944, 12.7], [5.324, 8.396, 11.923], [0.607, 7.782, 6.422], [0.654, 4.965, 10.85], [0.201, 0.11, 6.543], [8.225, 9.046, 12.988], [4.675, 4.108, 11.643], [10.208, 2.292, 12.854], [8.556, 1.812, 10.872], [3.997, 8.784, 12.754], [1.792, 2.91, 7.88], [9.182, 0.542, 6.232], [5.694, 5.306, 11.214], [7.57, 2.226, 9.671], [9.522, 5.233, 7.642], [6.08, 2.196, 10.268], [1.263, 1.573, 10.083], [10.381, 8.952, 8.978], [7.81, 1.194, 6.728], [5.103, 0.162, 6.765], [3.623, 8.076, 7.311], [9.969, 4.213, 10.073], [8.996, 10.336, 12.436], [5.194, 0.178, 8.372], [0.514, 9.245, 5.708], [6.644, 5.122, 7.315], [0.252, 3.848, 5.816], [9.777, 5.136, 6.054], [1.704, 0.082, 10.625], [0.827, 4.612, 12.406], [8.309, 4.967, 5.332], [5.049, 9.498, 18.971], [5.019, 8.479, 22.665], [5.02, 5.76, 22.48], [1.522, 7.014, 24.062], [1.521, 5.761, 22.48], [8.538, 4.653, 18.8], [8.497, 6.066, 20.294], [5.017, 1.759, 24.054], [10.146, 8.654, 16.763], [3.267, 0.466, 24.418], [3.18, 9.831, 20.81], [6.768, 9.596, 22.95], [-0.231, 4.352, 22.968], [1.516, 3.234, 22.672], [3.03, 8.717, 19.086], [6.765, 2.906, 24.488], [8.516, 1.759, 24.056], [8.518, 3.237, 22.675], [4.774, 1.493, 18.285], [6.916, 3.345, 19.054], [2.918, 3.354, 16.991], [6.768, 8.161, 24.484], [1.512, 0.51, 22.467], [8.523, 5.765, 22.486], [8.515, 0.512, 22.467], [1.521, 8.481, 22.664], [6.596, 7.04, 20.128], [-0.234, 2.905, 24.489], [5.017, 0.508, 22.466], [5.008, 4.385, 18.911], [3.268, 4.349, 22.96], [1.447, 0.736, 20.43], [10.195, 7.135, 20.491], [5.075, 5.816, 20.422], [3.27, 8.162, 24.483], [1.426, 6.116, 20.261], [-0.252, 3.296, 19.246], [1.318, 4.751, 16.504], [8.53, 7.358, 18.557], [1.454, 7.508, 18.652], [5.02, 7.012, 24.063], [-0.034, 3.068, 17.096], [6.844, 9.861, 20.829], [7.795, 1.839, 13.562], [6.765, 0.464, 24.423], [3.272, 5.717, 24.435], [1.523, 10.116, 18.74], [5.35, 3.482, 14.697], [3.43, 1.86, 20.553], [3.27, 9.597, 22.946], [6.828, 4.599, 20.831], [-0.252, 1.9, 20.723], [6.77, 5.718, 24.44], [6.75, 9.131, 16.979], [8.52, 8.483, 22.672], [-0.229, 9.892, 20.781], [8.535, 0.676, 20.33], [5.019, 3.233, 22.669], [-0.223, 5.718, 24.444], [1.515, 1.759, 24.055], [8.548, 10.052, 18.649], [3.231, 3.349, 19.227], [5.056, 0.579, 20.34], [1.512, 2.232, 19.028], [-0.23, 9.599, 22.948], [-0.236, 0.464, 24.424], [8.522, 7.016, 24.069], [4.895, 10.299, 17.042], [6.768, 4.351, 22.966], [-0.198, 4.654, 20.785], [3.266, 2.906, 24.484], [-0.226, 8.162, 24.482], [0.986, 3.818, 14.806], [4.69, 6.819, 14.844], [6.996, 8.726, 19.114], [9.998, 5.633, 16.719], [6.85, 3.181, 17.099], [4.98, 2.785, 16.511], [2.158, 8.862, 14.651], [8.756, 7.176, 16.548], [-0.272, 8.716, 19.033], [1.599, 8.222, 16.488], [3.682, 1.071, 15.915], [2.055, 6.419, 15.753], [1.735, 1.483, 16.741], [8.606, 2.158, 18.897], [8.329, 9.048, 14.641], [3.327, 0.055, 10.474], [2.325, 2.474, 13.002], [5.963, 1.791, 13.865], [1.517, 4.754, 18.727], [1.105, 0.897, 14.906], [2.722, 0.504, 13.559], [6.616, 1.834, 20.368], [3.383, 9.0, 17.1], [6.207, 5.248, 14.139], [8.626, 3.957, 16.595], [6.213, 0.701, 15.626], [2.972, 7.198, 13.896], [8.07, 10.455, 16.199], [3.464, 7.034, 20.155], [3.18, 4.601, 20.818]]}, "run_times": ["melt and quench of 2 cells with the learned potential PET-MAD, 64 runs (174 atoms): 2,159 to 5,844 s each on 4 vCPUs (AMD EPYC, Intel Xeon).", "r²SCAN relaxation, 128 runs (174 atoms): 508 to 2,954 s each on 16 vCPUs (AMD EPYC, Intel Xeon).", "HSE06 single point, 4 runs (174 atoms): 959 to 1,443 s each on 16 vCPUs (AMD EPYC)."]}